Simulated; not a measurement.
{"material": "amorphous SiO₂/largely crystalline HfO₂ with an oxide layer of 75% Lu and 25% Sr", "family": "dipole layers between amorphous silica and largely crystalline hafnia", "design": {"dopant": "Lu", "codopant": "Sr", "share": 25}, "added_cations_1e14_per_cm2": {"Lu": 5.44, "Sr": 1.81}, "method": "Learned potentials made this structure. NEP89 quenched the two films, and PET-MAD relaxed them, and then, with every mass set to 25 u, melted the middle of the stack at 5000 K, held it at 3200 K for 4.5 ps, cooled it to 1400 K in 9 ps and then to 100 K, and relaxed it. r²SCAN at 500 eV (PAW, Γ point, dipole correction) then relaxed it for up to 12 steps, towards 0.12 eV/Å. Atoms tagged 0 stayed where the potentials put them, and those tagged 2 moved as one body. The undoped stacks' and crystalline oxides' values were calculated beforehand in the DFT code, with the same PAW files. A threshold shift is the vacuum step of a blank, which is the same stack with a layer of HfO₂, less this stack's.", "check_against_measurements": "This method missed its check: for six elements, differences between mean shifts were 0.32 V off, where 0.25 was allowed and predicting no change gives 0.44. That supports a large change's direction, and not its size. The other quantities are unchecked. No measured shift was compared for Lu. Measured with Sr alone, in other stacks: the most negative of five caps of unknown dose (Kirsch et al., Applied Physics Letters, 2008), whose shifts were 0.25 to 0.6 V in size (Sivasubramani et al., VLSI Symposium 2007).", "limits": "There is no silicon channel, gate metal or fixed charge, and the layer was put at the interface by hand. The potentials have no explicit long-range electrostatics. PET-MAD's energies favour large dipoles more than r²SCAN's do, so it probably exaggerates differences between layers. The slab's free faces can set its gap. The melt's height is fixed by an assumed volume for each oxide, which the added thickness mostly repeats.", "note": "This is one small glass. Its step scatters from glass to glass by 0.6 to 1.2 V, depending on the layer, so only the mean of many is a prediction. A state's shares are as the DFT code divides it among the atoms, and another division would give other shares.", "zero_of_the_shifts": "The blank only adds HfO₂ to HfO₂, which should shift nothing, yet its vacuum step lies 0.26 ± 0.05 V from that of the stack with no layer, for an unknown cause. So the zero of these shifts is unsure by about that much, and those from the blank were mostly more negative than the measured ones.", "threshold_shift_of_all_cells_V": {"mean": -0.418, "standard_error": 0.079, "cells": 126, "mean_from_the_stack_with_no_layer": -0.154}, "r2SCAN": {"vacuum_step_hafnia_less_silica_eV": -0.756, "slab_gap_eV": 4.027, "highest_filled_state_shares": {"Si": 0.01, "O": 0.89, "Hf": 0.01, "Lu": 0.09, "Sr": 0.0}, "lowest_empty_state_shares": {"Si": 0.0, "O": 0.4, "Hf": 0.59, "Lu": 0.01, "Sr": 0.0}, "threshold_shift_V": -1.157, "largest_force_left_eV_per_angstrom": 0.092, "dopants": {"Lu": {"effective_coordination_number": 5.06, "oxygen_bond_angstrom": 2.209, "share_of_its_oxygens_on_Si": 0.4, "share_of_its_oxygens_on_Hf": 0.64}, "Sr": {"effective_coordination_number": 6.12, "oxygen_bond_angstrom": 2.554, "share_of_its_oxygens_on_Si": 0.64, "share_of_its_oxygens_on_Hf": 0.29}}, "Si_O_Si_bridges": 43, "oxygens_on_one_Si": 10, "O_O_bonds": 0}, "structure_from_the_learned_potentials": {"cell_angstrom": [10.5, 10.5, 29.0], "elements": "Si Si O O O O Si Si O Si Si Si O O Si O O O O O Si Si Si O Si Si O O Si Si O Si O O O O O Si Si O O O O O O O O O O O Si O Si O O O Si O O O Si O O O O O O O O Si Si O O O O O O O O Hf Hf O Hf Hf O O Hf O O Hf Hf O O O Hf O O O O O O O Hf O O Hf Hf Hf Hf O O Hf Hf O O O Hf Hf O O O O O O Hf O O Hf Hf O O O O Hf O O Hf O O O Hf O Hf O O Lu O O Lu Lu O O O O Lu O O Sr O Lu O Lu Sr", "tags": "0101000101110111110101010110000011101111000110111011010110100001100110101222221122222221122112121212111111122221122122211121221212122111112211111111111111111111111", "positions_angstrom": [[0.085, 1.847, 6.312], [1.078, 8.198, 9.334], [5.733, 1.923, 8.975], [3.917, 5.68, 11.408], [9.48, 2.924, 5.681], [9.494, 8.159, 6.252], [8.336, 3.964, 6.308], [0.911, 10.292, 11.589], [6.788, 7.422, 6.023], [3.157, 4.282, 11.089], [5.995, 1.642, 10.613], [3.377, 1.586, 12.28], [6.843, 3.628, 5.734], [3.276, 8.081, 12.39], [4.346, 7.255, 11.414], [1.24, 7.09, 14.044], [7.993, 8.979, 12.599], [9.879, 0.322, 11.376], [8.656, 5.58, 6.204], [4.668, 9.425, 16.849], [0.212, 9.227, 6.604], [0.121, 4.132, 11.307], [4.4, 2.756, 8.58], [10.127, 5.37, 12.13], [8.275, 7.118, 6.684], [8.776, 7.664, 9.705], [1.471, 9.249, 10.489], [4.267, 8.167, 5.241], [3.259, 9.254, 5.991], [3.869, 7.798, 8.36], [1.657, 8.867, 5.88], [5.261, 3.991, 5.994], [8.379, 3.47, 13.459], [7.95, 6.968, 10.878], [0.939, 9.434, 12.956], [4.216, 2.88, 5.37], [4.562, 1.104, 11.241], [6.898, 2.762, 13.268], [7.457, 7.469, 12.351], [3.788, 3.461, 9.865], [1.594, 2.156, 5.763], [10.28, 0.24, 6.116], [2.362, 7.375, 8.787], [4.539, 7.836, 9.881], [2.002, 0.986, 11.682], [8.092, 7.309, 8.304], [8.567, 1.448, 9.391], [3.304, 3.246, 12.369], [7.828, 6.532, 13.564], [3.715, 9.208, 7.562], [9.847, 2.811, 13.733], [8.655, 9.275, 9.717], [5.203, 6.975, 5.92], [5.763, 7.526, 12.17], [8.313, 3.641, 7.889], [7.112, 1.214, 13.682], [8.555, 0.197, 10.41], [0.012, 2.103, 7.914], [10.353, 7.232, 9.764], [4.516, 6.73, 7.36], [3.172, 1.799, 6.04], [5.078, 5.465, 5.295], [3.427, 1.845, 7.651], [1.622, 4.474, 10.766], [9.813, 3.689, 9.979], [3.462, 0.288, 5.484], [4.916, 3.97, 7.607], [3.795, 1.054, 13.725], [6.471, 2.832, 11.626], [9.313, 2.744, 8.782], [2.07, 8.377, 13.523], [0.502, 9.185, 8.222], [9.9, 9.236, 15.981], [4.265, 4.193, 21.946], [1.788, 2.438, 23.704], [4.597, 5.943, 23.758], [9.847, 2.436, 23.758], [1.788, 5.94, 23.704], [2.93, 2.478, 20.08], [9.449, 5.652, 17.646], [3.154, 9.44, 22.231], [7.037, 9.442, 23.702], [5.742, 7.689, 23.332], [0.491, 4.185, 23.333], [4.265, 0.691, 21.947], [1.737, 7.691, 21.745], [0.49, 7.686, 23.332], [8.095, 0.514, 17.863], [6.791, 9.176, 15.034], [0.493, 0.686, 23.334], [8.405, 9.439, 22.231], [7.955, 2.438, 20.145], [5.287, 4.268, 18.81], [9.517, 0.687, 21.946], [4.061, 2.612, 18.318], [6.987, 7.686, 21.745], [0.103, 3.89, 17.707], [1.788, 9.438, 23.704], [10.32, 7.604, 18.086], [7.039, 5.942, 23.705], [5.395, 1.224, 18.959], [2.914, 9.368, 20.052], [7.114, 4.153, 19.597], [0.037, 3.833, 14.788], [4.679, 2.532, 16.441], [1.311, 7.557, 19.591], [1.326, 4.041, 19.576], [3.154, 5.942, 22.231], [5.74, 0.689, 23.333], [4.596, 9.439, 23.758], [7.035, 2.438, 23.703], [4.372, 9.8, 18.733], [9.477, 9.565, 17.978], [9.848, 5.937, 23.756], [1.737, 4.189, 21.748], [5.887, 9.504, 19.957], [8.404, 2.436, 22.232], [8.405, 5.937, 22.231], [4.594, 2.443, 23.759], [8.37, 9.432, 20.084], [2.752, 4.219, 18.004], [4.815, 5.751, 16.368], [9.515, 4.185, 21.947], [0.383, 2.353, 19.908], [3.154, 2.442, 22.231], [6.987, 0.688, 21.747], [2.992, 0.757, 18.07], [5.74, 4.19, 23.334], [0.233, 2.304, 16.452], [6.985, 4.191, 21.748], [7.936, 5.966, 19.934], [1.737, 0.692, 21.746], [9.516, 7.688, 21.944], [7.015, 7.852, 19.635], [0.032, 6.059, 16.088], [0.437, 9.476, 19.563], [7.209, 0.633, 19.591], [2.89, 5.997, 20.07], [4.266, 7.691, 21.944], [9.847, 9.437, 23.758], [1.445, 0.734, 19.568], [0.257, 5.749, 19.596], [3.884, 5.97, 18.235], [5.33, 7.33, 18.635], [2.47, 7.411, 17.866], [6.319, 7.728, 16.385], [7.926, 4.03, 17.831], [2.017, 2.09, 15.836], [6.422, 4.323, 16.214], [1.059, 7.857, 16.181], [5.928, 3.654, 14.203], [7.8, 5.993, 16.307], [0.317, 0.744, 17.713], [9.795, 1.467, 14.664], [9.729, 5.831, 14.097], [0.149, 2.816, 12.325], [7.774, 8.245, 17.856], [5.625, 9.902, 13.058], [2.624, 9.076, 14.894], [3.483, 0.482, 15.792], [6.988, 0.371, 10.908], [8.543, 10.059, 14.414], [3.345, 3.926, 14.922]]}, "structure_after_r2SCAN": {"cell_angstrom": [10.5, 10.5, 29.0], "elements": "Si Si O O O O Si Si O Si Si Si O O Si O O O O O Si Si Si O Si Si O O Si Si O Si O O O O O Si Si O O O O O O O O O O O Si O Si O O O Si O O O Si O O O O O O O O Si Si O O O O O O O O Hf Hf O Hf Hf O O Hf O O Hf Hf O O O Hf O O O O O O O Hf O O Hf Hf Hf Hf O O Hf Hf O O O Hf Hf O O O O O O Hf O O Hf Hf O O O O Hf O O Hf O O O Hf O Hf O O Lu O O Lu Lu O O O O Lu O O Sr O Lu O Lu Sr", "tags": "0101000101110111110101010110000011101111000110111011010110100001100110101222221122222221122112121212111111122221122122211121221212122111112211111111111111111111111", "positions_angstrom": [[0.085, 1.847, 6.312], [1.067, 8.18, 9.326], [5.733, 1.923, 8.975], [3.94, 5.654, 11.377], [9.48, 2.924, 5.681], [9.494, 8.159, 6.252], [8.336, 3.964, 6.308], [0.909, 10.316, 11.55], [6.788, 7.422, 6.023], [3.152, 4.269, 11.084], [5.981, 1.591, 10.587], [3.358, 1.545, 12.199], [6.843, 3.628, 5.734], [3.271, 8.062, 12.329], [4.352, 7.229, 11.382], [1.173, 7.121, 13.934], [8.008, 8.939, 12.535], [9.869, 0.325, 11.366], [8.656, 5.58, 6.204], [4.726, 9.262, 16.774], [0.212, 9.227, 6.604], [0.111, 4.125, 11.332], [4.4, 2.756, 8.58], [10.046, 5.329, 12.163], [8.275, 7.118, 6.684], [8.78, 7.646, 9.704], [1.437, 9.212, 10.498], [4.267, 8.167, 5.241], [3.259, 9.254, 5.991], [3.869, 7.798, 8.36], [1.657, 8.867, 5.88], [5.261, 3.991, 5.994], [8.349, 3.365, 13.348], [7.942, 6.92, 10.85], [1.014, 9.537, 12.956], [4.216, 2.88, 5.37], [4.544, 1.04, 11.177], [6.871, 2.673, 13.221], [7.451, 7.433, 12.316], [3.736, 3.454, 9.836], [1.594, 2.156, 5.763], [10.28, 0.24, 6.116], [2.362, 7.375, 8.787], [4.555, 7.831, 9.862], [1.985, 1.023, 11.535], [8.092, 7.309, 8.304], [8.564, 1.443, 9.381], [3.331, 3.203, 12.333], [7.782, 6.513, 13.552], [3.715, 9.208, 7.562], [9.807, 2.747, 13.697], [8.679, 9.257, 9.708], [5.203, 6.975, 5.92], [5.762, 7.495, 12.142], [8.313, 3.641, 7.889], [7.079, 1.129, 13.635], [8.552, 0.181, 10.392], [0.012, 2.103, 7.914], [10.351, 7.195, 9.736], [4.516, 6.73, 7.36], [3.172, 1.799, 6.04], [5.078, 5.465, 5.295], [3.427, 1.845, 7.651], [1.613, 4.518, 10.828], [9.834, 3.672, 9.983], [3.462, 0.288, 5.484], [4.916, 3.97, 7.607], [3.739, 0.968, 13.636], [6.42, 2.781, 11.602], [9.313, 2.744, 8.782], [2.066, 8.374, 13.454], [0.502, 9.185, 8.222], [9.932, 9.117, 15.892], [4.346, 4.02, 21.83], [1.869, 2.265, 23.587], [4.678, 5.77, 23.641], [9.928, 2.263, 23.642], [1.869, 5.768, 23.588], [3.023, 2.324, 19.962], [9.601, 5.516, 17.584], [3.235, 9.267, 22.114], [7.118, 9.269, 23.586], [5.823, 7.516, 23.216], [0.572, 4.012, 23.217], [4.346, 0.518, 21.83], [1.818, 7.518, 21.629], [0.571, 7.514, 23.216], [8.114, 0.343, 17.747], [6.796, 9.088, 14.952], [0.574, 0.513, 23.217], [8.486, 9.266, 22.114], [8.029, 2.257, 20.026], [5.45, 4.092, 18.598], [9.598, 0.514, 21.829], [4.162, 2.468, 18.224], [7.068, 7.514, 21.629], [0.242, 3.763, 17.645], [1.869, 9.265, 23.587], [10.398, 7.494, 18.016], [7.12, 5.769, 23.589], [5.447, 1.061, 18.885], [2.987, 9.167, 19.945], [7.241, 3.984, 19.472], [-0.1, 3.759, 14.811], [4.716, 2.282, 16.336], [1.407, 7.451, 19.493], [1.447, 3.92, 19.47], [3.235, 5.769, 22.114], [5.821, 0.516, 23.217], [4.677, 9.266, 23.641], [7.116, 2.265, 23.586], [4.424, 9.67, 18.637], [9.537, 9.438, 17.901], [9.929, 5.764, 23.639], [1.818, 4.016, 21.631], [5.959, 9.312, 19.819], [8.485, 2.263, 22.115], [8.486, 5.764, 22.114], [4.675, 2.27, 23.642], [8.447, 9.271, 19.964], [2.875, 4.069, 17.873], [4.9, 5.62, 16.244], [9.596, 4.012, 21.83], [0.477, 2.246, 19.834], [3.235, 2.269, 22.114], [7.068, 0.516, 21.63], [3.035, 0.614, 17.967], [5.82, 4.018, 23.218], [0.251, 2.195, 16.377], [7.066, 4.018, 21.631], [8.054, 5.796, 19.812], [1.818, 0.519, 21.629], [9.596, 7.515, 21.827], [7.11, 7.674, 19.513], [0.222, 5.945, 16.053], [0.513, 9.353, 19.478], [7.256, 0.462, 19.487], [2.991, 5.812, 19.95], [4.347, 7.518, 21.828], [9.928, 9.264, 23.641], [1.498, 0.62, 19.465], [0.364, 5.62, 19.496], [3.959, 5.838, 18.106], [5.463, 7.084, 18.533], [2.566, 7.291, 17.765], [6.393, 7.587, 16.262], [8.094, 3.872, 17.731], [2.018, 1.974, 15.74], [6.53, 4.208, 16.181], [1.14, 7.793, 16.105], [5.934, 3.558, 14.19], [7.966, 5.836, 16.173], [0.342, 0.64, 17.648], [9.778, 1.38, 14.593], [9.677, 5.799, 14.155], [0.185, 2.805, 12.337], [7.85, 8.087, 17.732], [5.6, 9.845, 13.008], [2.692, 8.976, 14.836], [3.53, 0.387, 15.737], [6.979, 0.327, 10.87], [8.544, 9.986, 14.37], [3.45, 3.789, 14.877]]}, "run_times": ["melt and quench of 2 cells with the learned potential PET-MAD, 64 runs (163 atoms): 2,035 to 5,457 s each on 4 vCPUs (AMD EPYC, Intel Xeon).", "r²SCAN relaxation, 127 runs (163 atoms): 138 to 1,285 s each on 16 vCPUs (AMD EPYC, Intel Xeon).", "HSE06 single point, 4 runs (163 atoms): 678 to 1,212 s each on 16 vCPUs (Intel Xeon)."]}